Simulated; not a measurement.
{"formula": "Ba2TeSe", "space_group": "R-3m", "property": "relaxed structure and formation energy", "method": {"name": "r²SCAN+rVV10", "program": "dft", "known_error": "On compounds with a large volume per atom in our tests, it missed measured formation enthalpies by 0.06 eV per atom and volumes by 1.7% on average. Its competing phases and elements may have used one too. Put on one zero, their energies agreed within 0.13 meV per atom in nine of ten, but about one magnetic run in fifty ended in another state."}, "notes": ["A learned potential took the relaxation's first steps, and DFT finished it. No distortion of lower symmetry was looked for, except any that an order of spins or orbitals brings, so the crystal may be unstable against one.", "The values with spin–orbit coupling rest on a further run, with no atom moved. All the others leave it out.", "The hull is built from a list of measured and predicted phases of these elements, in the same method. Most of those were relaxed by a learned potential and then loosely by DFT, which in a few left the potential's cell as it was.", "The formation energy is relative to bcc Ba, trigonal Te and trigonal Se.", "Our list of phases has no other structure of this formula, so none was compared.", "The gap in r²SCAN+rVV10 is typically 20 to 30% too narrow, by our tests.", "With spin–orbit coupling a gap in r²SCAN+rVV10 is usually too narrow, so it needn't be nearer the real one than the gap without."], "structure": {"cell": {"a": 4.81, "c": 23.646}, "sites": [["Ba", "6c", 0, 0, 0.2451], ["Te", "3a", 0, 0, 0], ["Se", "3b", 0, 0, 0.5]], "relaxed_in": "r²SCAN+rVV10", "before_relaxation": {"source": "a calculated one from the Alexandria database", "space_group": "R-3m", "cell": {"a": 4.859, "c": 23.924}, "sites": [["Ba", "6c", 0, 0, 0.2452], ["Te", "3a", 0, 0, 0], ["Se", "3b", 0, 0, 0.5]]}}, "values": {"formation_energy_eV_per_atom": -2.242, "energy_above_hull_meV_per_atom": 12, "cohesive_energy_eV_per_atom": 4.66, "band_gap_eV": 1.96, "gap_is_direct": false, "least_direct_gap_eV": 2.28, "density_g_per_cm3": 5.06, "volume_Å3_per_atom": 39.48, "magnetic_order": "none", "formation_energy_with_spin_orbit_eV_per_atom": -2.239, "band_gap_with_spin_orbit_eV": 1.73, "least_direct_gap_with_spin_orbit_eV": 2.1, "dimensions_of_bonding": 3, "is_polar": false, "nearest_neighbours_Å": {"Ba–Se": 3.34, "Ba–Te": 3.47}, "neighbours": {"Ba": "3 Se at 3.34 Å and 3 Te at 3.47 Å [BaSe₃Te₃ octahedron]", "Te": "6 Ba at 3.47 Å", "Se": "6 Ba at 3.34 Å"}, "lowest_mixture_of_other_formulas": [{"formula": "BaSe", "space_group": "Fm-3m", "share_of_atoms": 0.5, "formation_energy_eV_per_atom": -2.395, "structure_is_from": "the Materials Project"}, {"formula": "BaTe", "space_group": "Fm-3m", "share_of_atoms": 0.5, "formation_energy_eV_per_atom": -2.114, "structure_is_from": "the Materials Project"}], "energy_above_that_mixture_meV_per_atom": 12}, "notes_on_the_results": {"notes": ["Through its 3 Te and 3 Se, Ba shares edges with 12 Ba, and corners with 6 Ba (Ba–Se/Te–Ba 180°).", "The relaxed crystal is itself among the listed phases, one from Alexandria.", "No moments survive from a start with parallel spins.", "The band gap is indirect, from Γ to the zone-boundary point k = (0, 0.5, 1). The least direct gap lies at the zone-boundary point k = (0, 0.5, 1). Here k is in the reciprocal axes of the conventional cell."]}, "run_times": {"relaxation_and_ground_state": ["The learned potential PET-MAD, first guess at the structure, which DFT may not use (4 atoms): 14 s on 4 vCPUs (AMD EPYC).", "r²SCAN+rVV10 single point, 2 runs (4 atoms): 8 s (64 k-points, spin-polarised) and 8 s (32 k-points) on 4 vCPUs (AMD EPYC).", "r²SCAN+rVV10 relaxation, 2 runs (4 atoms): 13 s (64 k-points, 5 steps) and 16 s (256 k-points, 3 steps) on 4 vCPUs (AMD EPYC).", "r²SCAN+rVV10 single point with band energies, 2 runs (4 atoms, 64 k-points): 8 s (bands at 9 k-points) and 11 s (bands at 48 k-points) on 4 vCPUs (AMD EPYC).", "r²SCAN+rVV10+SOC single point with band energies (4 atoms, 32 k-points, bands at 10 k-points): 14 s on 4 vCPUs (AMD EPYC).", "r²SCAN+rVV10+SOC single point with band energies (4 atoms, 32 k-points, with a search for the band edges over many further k-points): 7 s on 16 vCPUs (AMD EPYC).", "Together these used 8.0 vCPU-minutes."]}}